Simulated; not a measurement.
{"formula": "IrSbS4", "space_group": "C2/m", "property": "one free layer's structure and bands, and the energy to peel it off the crystal", "method": {"name": "r²SCAN+rVV10, with HSE06 for the gap that is marked so", "program": "dft", "known_error": "In our tests its exfoliation energies lay within the wide scatter of measurements for three crystals and 35% under the one measurement for a fourth, the gaps of 11 monolayers were on average a fifth narrower than tunnelling spectra give on a substrate (which itself narrows them), and the ionisation energies of three dichalcogenides were within 0.15 eV of the usual values on a substrate, so that with the narrow gaps their affinities came out 0.4 to 0.6 eV too large, while wide-gap BN's ionisation energy was 1.5 eV too small. Those tests were all without HSE06."}, "notes": ["X lies along the layer's a, and Y along its b.", "The layer's other figures leave out spin–orbit coupling.", "The shortest contact between the crystal's layers is S–S.", "The layer was relaxed with about 14 Å of vacuum between its images, keeping its symmetry, and wasn't tested for distortions or unstable vibrations. Its cell is converged to about 0.3% by its stress, with any steps made between relaxations in fixed cells.", "The space group and the ground state are the bulk crystal's, as are the sizes of the errors in the later notes, though their warnings about the method hold for the layer too.", "The remaining notes are on the crystal's structure and ground state.", "The gap in r²SCAN+rVV10 is typically 20 to 30% too narrow, by our tests."], "caution": "Some of these results are doubtful; see the notes after them.", "structure": {"free_layer": {"layer_group_in_its_standard_setting": "p2/m11", "cell": {"a": 3.592, "b": 6.182, "gamma": 90.0}, "columns": ["element", "x", "y", "height_Å"], "atoms": [["Ir", 0.0, 0.0, 0.0], ["Sb", 0.5, 0.5, 0.0], ["S", 0.0, 0.3097, -1.396], ["S", 0.5, 0.8493, -1.262], ["S", 0.5, 0.1507, 1.262], ["S", 0.0, 0.6903, 1.396]], "relaxed_in": "r²SCAN+rVV10"}, "bulk_crystal": {"cell": {"a": 12.655, "b": 3.603, "c": 6.203, "beta": 117.77}, "sites": [["Ir", "2a", 0, 0, 0], ["Sb", "2d", 0, 0.5, 0.5], ["S", "4i", 0.1238, 0, 0.8083], ["S", "4i", 0.3874, 0, 0.7421]], "relaxed_in": "r²SCAN+rVV10", "starting_structure": "a calculated one from the Alexandria database"}}, "values": {"exfoliation_energy_meV_per_Å2": 18.6, "exfoliation_energy_meV_per_atom": 69, "exfoliation_energy_from_a_better_stacking_meV_per_Å2": 19.0, "layer_band_gap_eV": 1.56, "layer_gap_is_direct": false, "layer_least_direct_gap_eV": 1.75, "layer_valence_top_at": "Γ", "layer_conduction_bottom_at": "X", "layer_band_gap_hse06_eV": 2.05, "layer_band_gap_with_spin_orbit_eV": 1.58, "layer_ionisation_energy_eV": 6.23, "layer_electron_affinity_eV": 4.66, "layer_magnetic_order": "none", "layer_thickness_between_outermost_nuclei_Å": 2.79, "layer_strain_when_freed_percent": -0.3, "layer_spacing_in_the_crystal_Å": 5.6, "shortest_contact_between_layers_Å": 3.47}, "ground_state": {"method": "r²SCAN+rVV10", "program": "dft", "energy_above_hull_meV_per_atom": 0, "magnetic_order": "none"}, "notes_on_the_results": {"notes": ["By an estimate from runs of rigid layers, the crystal would gain 0.4 meV/Å² by sliding its layers to another stacking.", "Where the edges lie is less sure than the gap, since other valleys may come close.", "In HSE06, by the DFT code, at the same positions and without spin–orbit coupling, the layer's gap is 2.05 eV, indirect by 0.17 eV. The crystal's gap in HSE06 is 1.79 eV.", "In the DFT code's r²SCAN+rVV10, the layer's gap is 1.58 eV with spin–orbit coupling and 1.56 eV without."]}, "run_times": {"this_property": ["r²SCAN+rVV10 single point, 12 runs (6 atoms): from 5 s to 11 s (both of those: 140 k-points) on 4 vCPUs (AMD EPYC), summing to 94 s.", "r²SCAN+rVV10 relaxation in a fixed cell, 4 runs (6 atoms, 28 k-points, cell with vacuum): from 11 s (5 steps) to 14 s (4 steps) on 4 vCPUs (AMD EPYC), summing to 51 s.", "r²SCAN+rVV10 single point with band energies, 2 runs (6 atoms, bands at 67 k-points, cell with vacuum): 7 s (28 k-points) and 8 s (24 k-points) on 16 vCPUs (AMD EPYC).", "r²SCAN+rVV10 single point with band energies, 2 runs (6 atoms, bands at 49 k-points, cell with vacuum): 14 s (28 k-points) and 14 s (24 k-points) on 4 vCPUs (AMD EPYC).", "HSE06 single point with band energies, 2 runs (6 atoms): 20 s (30 k-points, bands at 8 k-points) and 20 s (135 k-points, bands at 9 k-points) on 16 vCPUs (AMD EPYC).", "r²SCAN+rVV10+SOC single point with band energies (6 atoms, 18 k-points, bands at 14 k-points): 9 s on 16 vCPUs (AMD EPYC).", "Together these used 29 vCPU-minutes."]}}